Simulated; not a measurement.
{"formula": "Na2GeP2", "space_group": "Ibam", "property": "spin–orbit splittings at the band edges", "method": {"name": "r²SCAN with spin–orbit coupling", "program": "dft", "known_error": "In our tests on 11 semiconductors with no atom heavier than tellurium, r²SCAN's split-off energies were typically 5% under the measured ones (in Carrier and Wei, arXiv:cond-mat/0403409), while its gaps are usually too narrow, and its spin splittings have had only one test against measurement (Sakano et al., arXiv:1205.3005)."}, "notes": ["The bands, and so the gap, were made self-consistent with spin–orbit coupling, with no atom moved.", "The crystal has an inversion, which with time reversal keeps every level twofold, so no band's spins are split.", "Coordinates of k are in the reciprocal axes of the conventional cell."], "values": {"r²SCAN_gap_without_the_coupling_eV": 0.93, "r²SCAN_gap_with_the_coupling_eV": 0.93, "valence_top_at": "near k = (0.56, 0, 0)", "conduction_bottom_at": "zone-boundary point k = (0, 1, 0)", "valence_spin_splitting_meV": 0, "valence_spin_splitting_coefficient_α_eV_Å": 0, "conduction_spin_splitting_meV": 0, "conduction_spin_splitting_coefficient_α_eV_Å": 0}, "structure": {"cell": {"a": 6.568, "b": 11.237, "c": 6.258}, "sites": [["Na", "8j", 0.1408, 0.359, 0], ["Ge", "4a", 0, 0, 0.25], ["P", "8j", 0.1943, 0.1061, 0]], "relaxed_in": "r²SCAN", "starting_structure": "a calculated one, made by putting other elements into a structure from the Materials Project or the Crystallography Open Database and relaxing it with the learned potential PET-OMat"}, "ground_state": {"method": "r²SCAN", "program": "dft", "energy_above_hull_meV_per_atom": 33, "magnetic_order": "none"}, "notes_on_the_results": {"notes": ["Without the coupling, neither edge is a threefold level that lies clear of the other bands, so no split-off energy is given.", "The remaining notes are on the crystal's structure and ground state.", "At its size, the gap in r²SCAN is typically 20 to 40% too narrow, by our tests, and can be under half the real one."]}, "run_times": {"this_property": ["r²SCAN+SOC single point with band energies (10 atoms, 72 k-points, with a search for the band edges over many further k-points): 10 s on 16 vCPUs (Intel Xeon)."]}}